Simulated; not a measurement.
{"formula": "V3Fe5", "space_group": "Cmmm", "property": "relaxed structure and formation energy", "method": {"name": "r²SCAN", "program": "dft", "known_error": "On magnetic metals in our tests, it missed measured formation enthalpies by 0.08 eV per atom and volumes by 2% on average. Its competing phases and elements may have used any of our builds. Put on one zero, their energies agreed within 0.13 meV per atom in nine of ten, but about one magnetic run in fifty ended in another state."}, "notes": ["A learned potential took the relaxation's first steps, and DFT finished it. No distortion of lower symmetry was looked for, except any that an order of spins or orbitals brings, so the crystal may be unstable against one.", "The hull is built from a list of measured and predicted phases of these elements, in the same method. Most of those were relaxed by a learned potential and then loosely by DFT, which in a few left the potential's cell as it was.", "In our tests the cohesive energies of 22 transition metals missed by 0.4 eV per atom on average, and a compound carries its elements' errors in proportion.", "The states at the Fermi level are averaged over about 0.1 eV.", "A label such as V1 counts that element's sites, in the structure's order.", "The formation energy is relative to bcc V and ferromagnetic bcc Fe.", "Our list of phases has no other structure of this formula, so none was compared.", "r²SCAN puts the magnetic metals Cr, Fe and Co too low in energy beside many of their compounds, so one that has been made can seem unstable, most of all where that element is among its competing phases. In our tests, the formation energies of CoSb, Co₂P, Zr₂Co, HfCo₂, FeGe, FeSi and Cr₃Si lay about 0.1 to 0.2 eV per atom above measured ones, but those of Pt's alloys with Cr or Fe (CrPt₃, FePt, FePt₃ and Fe₃Pt) lay about as far below.", "r²SCAN can give a metal moments that are too large, or that the real one lacks, and can choose the wrong order."], "structure": {"cell": {"a": 5.816, "b": 8.226, "c": 4.12}, "sites": [["V", "2a", 0, 0, 0], ["V", "4j", 0, 0.2549, 0.5], ["Fe", "2b", 0.5, 0, 0], ["Fe", "4e", 0.25, 0.25, 0], ["Fe", "4h", 0.2469, 0, 0.5]], "relaxed_in": "r²SCAN", "before_relaxation": {"source": "a calculated one from the Alexandria database", "space_group": "Cmmm", "cell": {"a": 5.734, "b": 8.102, "c": 4.054}, "sites": [["V", "2a", 0, 0, 0], ["V", "4j", 0, 0.258, 0.5], ["Fe", "2b", 0.5, 0, 0], ["Fe", "4e", 0.25, 0.25, 0], ["Fe", "4h", 0.2436, 0, 0.5]]}}, "values": {"formation_energy_eV_per_atom": -0.075, "energy_above_hull_meV_per_atom": 47, "cohesive_energy_eV_per_atom": 4.74, "band_gap_eV": 0.0, "states_at_fermi_level_per_eV_per_atom": 0.61, "unenhanced_sommerfeld_coefficient_mJ_per_K2_per_mol_of_atoms": 1.43, "density_g_per_cm3": 7.28, "volume_Å3_per_atom": 12.32, "magnetic_order": "ferrimagnetic", "kind_of_order_is_decided_in_this_method": true, "net_moment_μB_per_formula_unit": 7.0, "dimensions_of_bonding": 3, "is_polar": false, "nearest_neighbours_Å": {"V–Fe": 2.5, "Fe–Fe": 2.52}, "neighbours": {"V1": "10 Fe (4 at 2.51, 4 at 2.52 and 2 at 2.91 Å) and 4 V at 2.94 Å", "V2": "10 Fe (8 at 2.50 to 2.54 and 2 at 2.88 Å) and 4 V (2 at 2.91 and 2 at 2.94 Å)", "Fe1": "8 Fe (4 at 2.52 and 4 at 2.53 Å) and 6 V (4 at 2.88 and 2 at 2.91 Å)", "Fe2": "6 V at 2.52 Å and 8 Fe (2 at 2.52 and 6 at 2.91 Å)", "Fe3": "6 V (2 at 2.50, 2 at 2.51 and 2 at 2.54 Å) and 8 Fe (2 at 2.53 and 6 at 2.87 to 2.94 Å)"}, "lowest_mixture_of_other_formulas": [{"formula": "VFe2", "space_group": "I4/mmm", "share_of_atoms": 0.9, "formation_energy_eV_per_atom": -0.127, "structure_is_by_analogy": true}, {"formula": "V3Fe", "space_group": "P4/mmm", "share_of_atoms": 0.1, "formation_energy_eV_per_atom": -0.085, "structure_is_by_analogy": true}], "energy_above_that_mixture_meV_per_atom": 47}, "notes_on_the_results": {"notes": ["The relaxed crystal is itself among the listed phases, one from Alexandria."]}, "run_times": {"relaxation_and_ground_state": ["The learned potential PET-OMat, first guess at the structure, which DFT may not use (8 atoms): 9 s on 4 vCPUs (AMD EPYC).", "r²SCAN single point, 2 runs (8 atoms, spin-polarised): 23 s (90 k-points) and 62 s (480 k-points, light settings) on 4 vCPUs (AMD EPYC).", "r²SCAN relaxation, 3 runs (8 atoms, spin-polarised): from 18 s (448 k-points, 6 steps) to 32 s (420 k-points, 9 steps) on 16 vCPUs (AMD EPYC), summing to 69 s.", "r²SCAN single point, 22 runs (8 atoms, light settings): from 11 s (480 k-points) to 52 s (480 k-points, spin-polarised) on 4 vCPUs (AMD EPYC), summing to 10 min.", "r²SCAN single point, 34 runs (spin-polarised): from 13 s (16 atoms, 240 k-points, light settings) to 45 s (8 atoms, 480 k-points, light settings) on 16 vCPUs (AMD EPYC), summing to 14 min.", "r²SCAN single point with band energies (8 atoms, 864 k-points, bands at 352 k-points, spin-polarised): 21 s on 16 vCPUs (AMD EPYC).", "Together these used 4.9 vCPU-hours."]}}